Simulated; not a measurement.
{"step": "MoOBr4* → MoBr4* + O*", "face": "tetragonal MoSi₂(110)", "about": "Part of a network of reactions for the thermal atomic layer deposition of MoSi2 on itself. The slab was cut from the crystal at rev-vdW-DF2's lattice (a = 3.215, c = 7.867 Å), and is 6.8 Å thick, with its lowest 50% of atoms held and Mo and Si outermost. In rev-vdW-DF2 its surface energy is 8% above that of the lowest face that was tried, (112), at chemical potentials midway between those of the film's equilibria with its two neighbouring solids. In rev-vdW-DF2's tests of this slab with Cl, CO and an adatom, a finer k-mesh than the energies' moved an energy of adsorption by up to 0.005 eV (0.2%), a wider cell (where the site was the same) by 0.007 eV (0.3%), and more held layers by 0.04 eV (2.1%), where the percentages are of those energies' mean size. The film is taken to be this form of the crystal, though it may grow in another, or be amorphous.", "method": "Plane-wave PAW DFT in our DFT code. rev-vdW-DF2 made the structures and vibrations, from starts that learned potentials proposed, and r²SCAN+rVV10, optB88-vdW and RPBE are single points on those structures. optB88-vdW is close kin to rev-vdW-DF2, so their agreement shows little, and RPBE has no dispersion, so it binds large fragments too weakly. A star marks what is adsorbed. Each fragment is alone in its cell on a clean face, where a film that grows is crowded and rough. Energies are electronic, with no zero-point energy unless they say so. The slab is Mo28Si56, with its lowest 42 atoms held, in a cell of 1.25 nm² by 25 Å, with a dipole correction. Its k-mesh is 2×2 shifted for structures and 3×3 for energies, which are extrapolated from a Gaussian smearing of 0.2 eV. Each energy had a search for lower electronic states. rev-vdW-DF2's also tested for a magnet, and the other methods have spin only where it found one. Wavenumbers are with the slab held still, so by the reduced mass the stretch of a bond to one of its atoms is too low, by up to about half where that atom is much the lighter. Reactants and products are each at their lowest found, and apart, from runs that aren't among those timed here. For a metal complex that any cycle doses, a whole silane, H2, O2, O3 and N2O, that is only among the forms in which it lands from the gas. Free molecules and solids were relaxed in rev-vdW-DF2 too, in cells and meshes of their own, and each method has one cutoff for them and the slab. Atoms count as bonded within 1.22 times the sum of their covalent radii plus 0.1 Å, and hollows of different stacking aren't told apart.", "search": "The learned potential PET-MAD began 18 scans and 40 guesses with the bonds half made, and refined the lowest, which it also tried at 24 other places. Another learned potential climbed from 32 copies of the lowest tops. DFT tried 3 of the lowest paths, and a lower one may exist. Moves between sites and conformers are taken to be faster than the step. One calculator jumped between all these structures, which is the likely cause of any warning on its trajectory's energy.", "known_errors": ["Against 15 barriers of small molecules on Ru, Rh, Ir and NiAl, derived from measurements (three are those of functionals that match molecular beams, one of them RPBE), the mean absolute error was 0.41 eV (46% of the mean size) in rev-vdW-DF2, 0.50 (55%) in r²SCAN+rVV10, 0.35 (39%) in optB88-vdW and 0.16 (18%) in RPBE. On average rev-vdW-DF2 put the 7 from the gas 0.56 eV (77%) too low, the 5 splittings on the surface 0.29 eV (31%) too low and the 3 recombinations 0.28 eV (22%) too high. In rev-vdW-DF2, 29 differences between them of over 0.2 eV (0.87 on average) were 58% off, and 86% had the right sign. So rev-vdW-DF2 missed our pass mark (0.2 eV and 25%, with differences under 50% off and 85% right in sign). RPBE met it. Trends between faces are barely tested. No measured case had a halogen, a precursor or a large ligand, or was on Mo or a silicide.", "In all 26 whole reactions that were checked against tabulated enthalpies (of metal halides, carbonyls and RuO₄), all four methods put the way from the gaseous precursor to the film too far uphill, by a mean 1.6 to 1.9 eV a molecule (47% to 57% of the mean size). Their spread doesn't show this error, and how it's shared among the steps is unknown.", "A random 162 steps were searched again on PET-MAD alone, about three times as hard and from another seed. In rev-vdW-DF2 its top was over 0.1 eV lower (about 14% of a typical barrier) in 24, and that much higher in 11. Only 10 of the lower ones were converged saddles that lead to the products, and those were at most 0.5 eV lower.", "As a test of the program alone, VASP made r²SCAN+rVV10 single points on the same structures for 1099 steps of smaller fragments without spin. Its barriers differed from our DFT code's by a mean 0.004 eV (0.6% of their mean size), and by at most 0.03."], "outcome": "The top is a saddle that was converged on DFT's forces, with a negative curvature along its mode. DFT relaxations from its two sides gave the structures before and after it. Those could stop at 0.05 eV/Å, so either may be a shelf and no true minimum.", "top_above_the_reactants_eV": {"rev-vdW-DF2": 0.72, "r²SCAN+rVV10": 0.55, "optB88-vdW": 0.7, "RPBE": 0.79, "range": "0.24 eV, 35% of their mean size (0.17 eV without RPBE)"}, "top_above_the_free_molecule_eV": {"rev-vdW-DF2": -4.85, "r²SCAN+rVV10": -5.24, "optB88-vdW": -4.82, "RPBE": -2.74, "range": "2.50 eV, 57% of their mean size (0.42 eV without RPBE)", "signs": "agree"}, "reaction_energy_eV": {"rev-vdW-DF2": -0.69, "r²SCAN+rVV10": -0.97, "optB88-vdW": -0.68, "RPBE": -0.53, "range": "0.44 eV, 61% of their mean size (0.29 eV without RPBE)", "signs": "agree"}, "rates": {"about": "By transition-state theory, at kT/h over the highest in free energy of the top and the two sides, with no tunnelling, diffusion or count of equivalent paths. Where two fragments meet, a constant is per site, and is to be multiplied by both coverages. The adsorbate's atoms vibrate harmonically on a rigid slab, with imaginary modes and those under 50 cm⁻¹ raised to that, which understates the entropy of what is loosely bound.", "°C": [200, 300, 400], "forward": {"rev-vdW-DF2_zero_point_change_to_the_top_eV": -0.02, "rev-vdW-DF2_prefactor_over_the_top_at_300_°C_per_s": "4.0e+12", "log10_rate_constant_per_s": {"rev-vdW-DF2": [5.2, 6.5, 7.4], "r²SCAN+rVV10": [6.9, 7.9, 8.7], "optB88-vdW": [5.3, 6.6, 7.5], "RPBE": [4.3, 5.8, 6.8], "range": [2.6, 2.1, 1.9], "range_without_RPBE": [1.7, 1.4, 1.3]}}, "backward": {"rev-vdW-DF2_zero_point_change_to_the_top_eV": -0.01, "rev-vdW-DF2_prefactor_over_the_top_at_300_°C_per_s": "5.2e+12", "log10_rate_constant_per_s": {"rev-vdW-DF2": [-2.1, 0.5, 2.3], "r²SCAN+rVV10": [-3.4, -0.6, 1.4], "optB88-vdW": [-1.9, 0.7, 2.5], "RPBE": [-1.3, 1.2, 2.9], "range": [2.1, 1.8, 1.5], "range_without_RPBE": [1.5, 1.3, 1.1]}}, "from_the_gas": {"about": "Of an ideal gas that is trapped at every collision, and then either leaves or takes this step, on 15 sites a nm².", "collisions_per_site_and_s_at_10_Pa": [3900.0, 3500.0, 3300.0], "log10_chance_per_collision": {"rev-vdW-DF2": [0.0, 0.0, 0.0], "r²SCAN+rVV10": [0.0, 0.0, 0.0], "optB88-vdW": [0.0, 0.0, 0.0], "RPBE": [0.0, 0.0, 0.0], "range": [0.0, 0.0, 0.0], "range_without_RPBE": [0.0, 0.0, 0.0]}}}, "in_rev-vdW-DF2": {"apart": {"MoOBr4*": "Mo to 2 Mo and 2 Si; Br to 1 Mo; Br to 1 Mo and 1 Si (×2); O to 1 Mo", "MoBr4*": "Mo to 2 Mo and 2 Si; Br to 1 Mo (×2); Br to 1 Mo and 1 Si (×2)", "O*": "O to 1 Mo and 2 Si"}, "along_the_path": {"before": {"eV_against_the_top_on_the_structures_mesh": -0.72, "parting_Mo1–O6_Å": 2.17, "bonded": "Mo to 2 Mo and 2 Si; Br to 1 Mo (×2); Br to 1 Mo and 1 Si; O to 1 Mo and 1 Si"}, "top": {"eV_against_the_top_on_the_structures_mesh": 0.0, "parting_Mo1–O6_Å": 3.12, "bonded": "Mo to 2 Mo and 2 Si; Br to 1 Mo; Br to 1 Mo and 1 Si (×2); O to 1 Mo and 2 Si"}, "after": {"eV_against_the_top_on_the_structures_mesh": -0.84, "parting_Mo1–O6_Å": 4.7, "bonded": "Mo to 2 Mo and 2 Si; Br to 1 Mo (×2); Br to 1 Mo and 1 Si (×2); O to 1 Mo and 2 Si"}}, "at_the_top": {"bonds_to_the_slab_Å": {"Mo1–Si(s)": [2.5, 2.53], "Mo1–Mo(s)": [2.92, 3.2], "Br2–Mo(s)": [2.62], "Br3–Mo(s)": [2.78], "Br3–Si(s)": [2.82], "Br5–Mo(s)": [2.77], "Br5–Si(s)": [2.87], "O6–Si(s)": [1.74, 2.03], "O6–Mo(s)": [2.13]}, "own_bonds_Å": {"Mo1–Br2": 2.57, "Mo1–Br3": 2.77, "Mo1–Br4": 2.46, "Mo1–Br5": 2.71}, "bader_charge_e": -2.26, "bader_charges_e": {"Mo1": 0.89, "Br2": -0.43, "Br3": -0.43, "Br4": -0.44, "Br5": -0.42, "O6": -1.44}, "work_function_eV": {"clean": 4.45, "with_it": 5.19}, "d_band_centre_of_the_bonded_atoms_when_clean_eV": -0.11, "moment_of_the_cell_μB": 0.52, "largest_move_of_a_slab_atom_Å": 0.22, "wavenumbers_cm-1": "71i 30 53 55 60 83 101 109 117 127 135 146 153 183 198 285 389 504", "structure_Å": "Mo1 0.00 0.00 2.01; Br2 -2.02 1.47 2.60; Br3 -1.77 -2.09 2.42; Br4 0.98 -0.84 4.10; Br5 1.60 2.15 2.43; O6 2.94 -0.57 1.14; Si(s) -1.06 -0.98 -0.07; Si(s) 0.62 1.21 -0.09; Mo(s) -1.91 1.59 -0.01; Mo(s) 1.43 -1.44 -0.09; Mo(s) -2.75 -2.86 -0.07; Mo(s) 2.35 3.08 -0.06; Si(s) 3.36 0.73 0.04; Si(s) 4.13 -1.84 0.08"}}, "notes": ["No barrier was sought between the gas and its adsorbed state."], "run_times": ["a search for a fragment's poses with the learned potential PET-MAD (90 atoms): 828 s on 16 vCPUs (Intel Xeon).", "a search for a step's saddles with the learned potential PET-MAD (90 atoms): 1,374 s on 16 vCPUs (Intel Xeon).", "rev-vdW-DF2 search for a saddle and its ends in our DFT code, with the learned potential PET-MAD choosing the steps, 2 runs (90 atoms): 751 to 2,798 s each on 16 vCPUs (AMD EPYC, Intel Xeon).", "rev-vdW-DF2 relaxation of a slab in our DFT code (84 atoms): 23 s on 16 vCPUs (AMD EPYC).", "rev-vdW-DF2 single point on a slab in our DFT code, with a search for lower electronic states, 3 runs (84 to 90 atoms): 23 to 366 s each on 16 vCPUs (AMD EPYC, Intel Xeon).", "r²SCAN+rVV10 single point on a slab in our DFT code, with a search for lower electronic states, 2 runs (84 to 90 atoms): 89 to 220 s each on 16 vCPUs (AMD EPYC).", "optB88-vdW single point on a slab in our DFT code, with a search for lower electronic states, 2 runs (84 to 90 atoms): 34 to 284 s each on 16 vCPUs (AMD EPYC, Intel Xeon).", "RPBE single point on a slab in our DFT code, with a search for lower electronic states, 2 runs (84 to 90 atoms): 37 to 283 s each on 16 vCPUs (AMD EPYC, Intel Xeon).", "searches for saddles and their ends with a learned potential, and not DFT (90 atoms): 20 s on one shared H100.", "rev-vdW-DF2 force constants of an adsorbate by finite differences in our DFT code (90 atoms): 824 s on 16 vCPUs (AMD EPYC)."]}